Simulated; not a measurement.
{"formula": "Pt12Ga3Ge", "space_group": "P4/mmm", "property": "orbital make-up of the electronic states", "method": {"name": "r²SCAN, with Löwdin's projections of the states", "program": "our DFT code", "known_error": "In our tests on 61 crystals, our DFT code and VASP agreed within 0.05 eV on a centre and 1 point on a share nine times in ten, but another choice of orbitals often changes a share by 10 to 60% of itself, and typically moves a centre by 0.1 eV, or by 0.3 for an early metal's d and 0.7 for a metal's p."}, "notes": ["Our DFT code projects the states on free atoms' orbitals, made orthogonal by Löwdin's method, and our own script averages over energy, so counts and shares are approximate.", "A shell's centre is the mean energy of the middle 80% of its filled states, over all its element's atoms, and its marks are the means around their 10% and 90% points. Its count includes its share of the bonds, so a formally empty shell has one too.", "Energies are from the Fermi level, and states are counted down to −12 eV, or −17 for Ga 4s, Ga 4p, Ge 4s and Ge 4p. A shell may have gaps between its marks, so its centre is a mean and needn't be a level. Weight in a distant band can pull a mark far out, and the centre too.", "Densities of states are of both spins, and are converged to about 5%, except beside narrow peaks and in dips. Those at the Fermi level are averaged over about 0.1 eV, so beside a steep edge they take in its tail.", "The rest of the states lies in shells that aren't named, such as most elements' outer s, or in no orbital, as between the atoms. Most metals' empty p shells aren't projected on, so their neighbours' counts and shares take in part of that weight.", "These states are calculated without spin–orbit coupling, which would split Pt 5d."], "structure": {"cell": {"a": 3.911, "c": 15.668}, "sites": [["Pt", "1a", 0, 0, 0], ["Pt", "1b", 0, 0, 0.5], ["Pt", "2g", 0, 0, 0.2497], ["Pt", "4i", 0, 0.5, 0.1246], ["Pt", "4i", 0, 0.5, 0.3737], ["Ga", "1c", 0.5, 0.5, 0], ["Ga", "2h", 0.5, 0.5, 0.2464], ["Ge", "1d", 0.5, 0.5, 0.5]], "relaxed_in": "r²SCAN", "starting_structure": "a calculated one from the Alexandria database"}, "values": {"filled_shells": {"Pt 5d": {"electrons_per_atom": 8.9, "centre_eV": -3.49, "lower_mark_eV": -6.1, "upper_mark_eV": -1.1}, "Ga 4s": {"electrons_per_atom": 1.3, "centre_eV": -6.72, "lower_mark_eV": -9.7, "upper_mark_eV": -0.7}, "Ga 4p": {"electrons_per_atom": 2.1, "centre_eV": -5.0, "lower_mark_eV": -7.9, "upper_mark_eV": -1.8}, "Ge 4s": {"electrons_per_atom": 1.6, "centre_eV": -8.75, "lower_mark_eV": -11.5, "upper_mark_eV": -1.2}, "Ge 4p": {"electrons_per_atom": 2.5, "centre_eV": -5.45, "lower_mark_eV": -7.7, "upper_mark_eV": -2.1}}, "states_at_the_fermi_level_per_eV_per_atom": 0.53, "mean_states_per_eV_per_atom_in_ranges_from_the_fermi_level": {"−1.5 to 0 eV": 0.81, "−0.3 to 0 eV": 0.57, "0 to 0.3 eV": 0.43, "0 to 1.5 eV": 0.31}, "shares_at_the_fermi_level_percent": {"Pt 5d": 98, "the rest": 1}, "states_at_the_fermi_level_per_eV_per_atom_of_its_element": {"Pt 5d": 0.7, "Ga 4s": 0.011, "Ga 4p": 0.013, "Ge 4s": 0.001, "Ge 4p": 0.016}}, "ground_state": {"method": "r²SCAN", "program": "our DFT code", "energy_above_hull_meV_per_atom": 27, "magnetic_order": "none"}, "notes_on_the_results": {"notes": ["Within 1.5 eV of the Fermi level the density of states, per eV and atom and averaged over about 0.1 eV, is highest (1.37) at the lower end of that range. Within 1.5 eV of the Fermi level it is lowest (0.10) at +0.70 eV."]}, "run_times": {"this_property": ["Our DFT code, r²SCAN single point with density of states (16 atoms, 243 k-points, 1,445-point k-mesh for the density of states): 41 s on 16 vCPUs (Intel Xeon)."]}}